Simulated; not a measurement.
{"formula": "K3MoCl6", "space_group": "P2_1/c", "property": "band gap and magnetic moments under pressure", "method": {"name": "r²SCAN+U+rVV10 (U = 2.7 eV on Mo), from cells of slightly less and more volume with the shape and atoms relaxed, at 0 K", "program": "dft", "known_error": "In our tests of r²SCAN on nine mostly stiff crystals without moments, the gap's dE/d ln V was on average 1.0 eV from the measured one and its dE/dP 7 meV per GPa, though a soft crystal's error per GPa can be many times that, and those tests say nothing of a magnet's slopes."}, "notes": ["The remaining notes are on the crystal's structure and ground state.", "r²SCAN+U+rVV10 can choose the wrong magnetic order, or give one to a crystal that really has none."], "caution": "Some of these results are doubtful; see the notes after them.", "structure": {"cell": {"a": 12.629, "b": 7.528, "c": 11.953, "beta": 108.36}, "sites": [["K", "4e", 0.0947, 0.0549, 0.355], ["K", "4e", 0.317, 0.5681, 0.2644], ["K", "4e", 0.3181, 0.0706, 0.1143], ["Mo", "2a", 0, 0, 0], ["Mo", "2d", 0.5, 0, 0.5], ["Cl", "4e", 0.0947, 0.2244, 0.5999], ["Cl", "4e", 0.1215, 0.0022, 0.8752], ["Cl", "4e", 0.1317, 0.6818, 0.6524], ["Cl", "4e", 0.3473, 0.7021, 0.0057], ["Cl", "4e", 0.3507, 0.2094, 0.3931], ["Cl", "4e", 0.5004, 0.1357, 0.6895]], "relaxed_in": "r²SCAN+U+rVV10 (U = 2.7 eV on Mo)", "starting_structure": "a calculated one from the Materials Project"}, "values": {"gap_slope_with_pressure_meV_per_GPa": 30.4, "gap_slope_with_log_volume_eV": -0.68, "least_direct_gap_slope_with_log_volume_eV": -0.78, "log_moment_slope_with_log_volume": 0.04, "hydrostatic_bulk_modulus_GPa": 22.4}, "ground_state": {"method": "r²SCAN+U+rVV10", "program": "dft", "energy_above_hull_meV_per_atom": 0, "band_gap_eV": 3.84, "magnetic_order": "antiferromagnetic"}, "notes_on_the_results": {"notes": ["With 2% less and more volume (steps of 0.02 in ln V), and the shape and atoms relaxed, in the same magnetic order, the pressure changes by +0.48 and −0.42 GPa, which is a bulk modulus of 22.4 GPa. Each 1% of volume changes a by 0.27%, b by 0.36% and c by 0.35%, and the angles too.", "The r²SCAN+U+rVV10 gap changes by +13 meV when squeezed and by −15 meV when stretched, so dE/d ln V is −0.68 eV and dE/dP is 30.4 meV per GPa.", "The least direct gap changes by +15 meV when squeezed and by −16 meV when stretched, so its dE/d ln V is −0.78 eV and its dE/dP is 34.9 meV per GPa.", "The integral of the spin density's size, which is 0.33 μB per atom, changes by −0.08% when squeezed and by +0.07% when stretched, so d ln m/d ln V is 0.04.", "A slope of under 1 eV in the volume is within the method's error, so even its sign is unsure.", "The remaining notes are on the crystal's structure and ground state.", "Only estimates put some other structures of this formula higher, so one may still be lower. They rest partly on a stored DFT result in the DFT code's r²SCAN+U, shifted by a fit to the scale of the DFT code's r²SCAN+U+rVV10, and partly on a structure that a learned potential relaxed, and DFT didn't.", "The spins lie 7.1 Å or more apart and hardly couple, so they would be paramagnetic at all but the lowest temperatures.", "The gap in r²SCAN+U+rVV10 may be too narrow, but a U on Mo or W can also open a gap in a crystal that is really a metal."]}, "run_times": {"this_property": ["r²SCAN+U+rVV10 relaxation in a fixed cell, 7 runs (40 atoms, 36 k-points, spin-polarised): from 2.0 min (1 step) to 4.6 min (4 steps) on 16 vCPUs (Intel Xeon), summing to 22 min.", "r²SCAN+U+rVV10 single point with band energies, 3 runs (40 atoms, 36 k-points, bands at 14 k-points, spin-polarised): 47 to 88 s each on 16 vCPUs, summing to 3.4 min.", "Together these used 6.7 vCPU-hours."]}}